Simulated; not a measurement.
{"material": "Al₀.₈₁₂₅Ga₀.₁₈₇₅N/Al₀.₅₆₂₅Ga₀.₄₃₇₅N on AlN(0001)", "family": "junctions of wurtzite nitrides and oxides", "design": {"substrate": "AlN", "face": "0001", "first": "Al0.8125Ga0.1875N", "second": "Al0.5625Ga0.4375N"}, "junction": "Al₀.₈₁₂₅Ga₀.₁₈₇₅N/Al₀.₅₆₂₅Ga₀.₄₃₇₅N on AlN(0001)", "substrate": "AlN", "face": "0001", "method": "VASP. Each layer is strained to the substrate's lattice and relaxed in r²SCAN+rVV10. Its band edges are HSE06's, plus the shift that spin–orbit coupling gives the valence edge in r²SCAN. A superlattice of the two, relaxed in r²SCAN, lines them up. An alloy's conduction edge is the centre of its lowest unfolded valley.", "check_against_measurements": {"summary": "Against ten measured wurtzite junctions, all with GaN or ZnO as one side, changes in the barrier for holes were worse than predicting none. That comes from ScAlN on GaN, which missed a second-hand value (Jin et al., 2020, as quoted by Lonergan et al., 2026) by 0.79 eV. Our DFT code gives the same barrier within 0.01, and the cause is unchecked. Scandium was left out of these rules after that was seen. The other nine missed by 0.07 on average, where their measured barriers average only 0.11 and none is over 0.25, so they miss the bar too. Of four barriers for electrons, two came out at about half the measured value, and one at over twice it. Larger barriers are unchecked, and the gaps weren't scored.", "properties": {"barrier for electrons": {"bar": "missed, with only four measured junctions against the six needed, which were 0.18 eV off on barriers that average 0.33", "least_change_taken_as_resolved": "0.35 eV"}, "barrier for holes": {"bar": "missed, with an error in a change of 0.25 eV, or 0.09 without one junction with scandium, where predicting no change has 0.17 and the bar is half of that", "least_change_taken_as_resolved": "0.35 eV"}}, "failed": {"barrier for holes, counting one junction with scandium, which was then left out of the family": "an error in a change of 0.25 eV, against a bar of 0.09 and 0.17 for predicting no change"}}, "limits": "The atoms are at rest and the interfaces abrupt. Each layer is taken as coherent and uniform, whether or not it could be grown so. This method's gaps are mostly too small, by up to about 0.3 eV in cubic III–V compounds, 0.5 in cubic II–VI ones and 0.9 in ZnO, so it can close a narrow gap that is really open. On this polar face the layers' polarisation gives them fields. The barriers are the steps at the interfaces, without those. An alloy's small cell can split its top valence bands without any strain, which lifts its valence edge. The small cell also mixes the valleys, so the conduction edge can lie 0.3 eV above the cell's lowest level, and is then uncertain by about 0.1. The line-up is the mean over two cuts of the alloy's cell, of which the first is shown.", "definition": "A barrier is the step in energy that a carrier meets in passing from the first layer into the second, as the mean of the superlattice's two interfaces. For electrons it is the second layer's conduction edge less the first's, and for holes the first layer's valence edge less the second's.", "barriers_eV": {"HSE06": {"electrons": -0.37, "holes": -0.274}, "HSE06 with spin–orbit coupling": {"electrons": -0.37, "holes": -0.271}}, "alignment_as_calculated": "of type I, with both carriers in the second layer, though its smaller barrier is near enough to zero for the method's error to change the type", "fields_along_0001_in_the_superlattices_layers_MV_per_cm": [1.3, -2.0], "first_layer": {"material": "Al0.8125Ga0.1875N", "cell": "one special quasirandom structure of 32 atoms", "unstrained_a_by_Vegards_law_A": 3.117, "mean_strain_in_plane_percent": -0.48, "strain_along_growth_axis_percent": 0.36, "mean_tensile_stress_in_plane_GPa": -2.2, "mean_bond_lengths_A": {"Al–N": 1.886, "Ga–N": 1.936}, "band_gap_eV": {"HSE06": 5.183, "HSE06 with spin–orbit coupling": 5.18}, "HSE06_valleys_above_conduction_edge_eV": {"Γ": [0.0], "U": [0.96, 0.95, 0.95], "K": [1.15], "M": [1.86, 1.8, 1.8]}, "r2SCAN_splitting_of_top_two_valence_bands_by_strain_and_the_cells_low_symmetry_eV": 0.014, "structure_before_relaxing": {"cell_A": [[6.204, 0.0, 0.0], [-3.102, 5.373, 0.0], [0.0, 0.0, 10.049]], "symbols": ["Al", "N", "Al", "N", "Al", "N", "Al", "N", "Al", "N", "Al", "N", "Al", "N", "Ga", "N", "Ga", "N", "Al", "N", "Al", "N", "Al", "N", "Ga", "N", "Al", "N", "Al", "N", "Al", "N"], "positions_A": [[-0.0, 1.791, 1.256], [-0.0, 1.791, 3.14], [1.551, 0.895, 3.768], [1.551, 0.895, 0.628], [-0.0, 1.791, 6.281], [-0.0, 1.791, 8.165], [1.551, 0.895, 8.793], [1.551, 0.895, 5.653], [-1.551, 4.477, 1.256], [-1.551, 4.477, 3.14], [-0.0, 3.582, 3.768], [-0.0, 3.582, 0.628], [-1.551, 4.477, 6.281], [-1.551, 4.477, 8.165], [-0.0, 3.582, 8.793], [-0.0, 3.582, 5.653], [3.102, 1.791, 1.256], [3.102, 1.791, 3.14], [4.653, 0.895, 3.768], [4.653, 0.895, 0.628], [3.102, 1.791, 6.281], [3.102, 1.791, 8.165], [4.653, 0.895, 8.793], [4.653, 0.895, 5.653], [1.551, 4.477, 1.256], [1.551, 4.477, 3.14], [3.102, 3.582, 3.768], [3.102, 3.582, 0.628], [1.551, 4.477, 6.281], [1.551, 4.477, 8.165], [3.102, 3.582, 8.793], [3.102, 3.582, 5.653]]}, "structure_after_relaxing": {"cell_A": [[6.204, 0.0, 0.0], [-3.102, 5.373, 0.0], [0.0, 0.0, 10.056]], "symbols": ["Al", "N", "Al", "N", "Al", "N", "Al", "N", "Al", "N", "Al", "N", "Al", "N", "Ga", "N", "Ga", "N", "Al", "N", "Al", "N", "Al", "N", "Ga", "N", "Al", "N", "Al", "N", "Al", "N"], "positions_A": [[0.002, 1.785, 1.258], [-0.001, 1.787, 3.159], [1.547, 0.893, 3.771], [1.517, 0.876, 0.622], [0.001, 1.789, 6.264], [0.003, 1.753, 8.15], [1.548, 0.894, 8.776], [1.551, 0.895, 5.663], [-1.556, 4.482, 1.258], [-1.555, 4.479, 3.159], [-0.006, 3.578, 3.767], [-0.032, 3.563, 0.682], [-1.552, 4.479, 6.264], [-1.583, 4.499, 8.15], [-0.003, 3.58, 8.783], [-0.003, 3.58, 5.667], [3.103, 1.792, 1.252], [3.103, 1.791, 3.209], [4.657, 0.9, 3.784], [4.688, 0.916, 0.598], [3.1, 1.79, 6.272], [3.098, 1.789, 8.176], [4.654, 0.897, 8.762], [4.652, 0.899, 5.674], [1.559, 4.482, 1.266], [1.554, 4.479, 3.22], [3.108, 3.583, 3.784], [3.137, 3.602, 0.598], [1.551, 4.477, 6.26], [1.581, 4.495, 8.153], [3.104, 3.582, 8.762], [3.104, 3.58, 5.674]]}}, "second_layer": {"material": "Al0.5625Ga0.4375N", "cell": "one special quasirandom structure of 32 atoms", "unstrained_a_by_Vegards_law_A": 3.137, "mean_strain_in_plane_percent": -1.12, "strain_along_growth_axis_percent": 0.74, "mean_tensile_stress_in_plane_GPa": -5.2, "mean_bond_lengths_A": {"Al–N": 1.882, "Ga–N": 1.933}, "band_gap_eV": {"HSE06": 4.539, "HSE06 with spin–orbit coupling": 4.539}, "HSE06_valleys_above_conduction_edge_eV": {"Γ": [0.0], "U": [1.28, 1.28, 1.27], "K": [1.61], "M": [2.23, 2.23, 2.22]}, "r2SCAN_splitting_of_top_two_valence_bands_by_strain_and_the_cells_low_symmetry_eV": 0.022, "structure_before_relaxing": {"cell_A": [[6.204, 0.0, 0.0], [-3.102, 5.373, 0.0], [0.0, 0.0, 10.192]], "symbols": ["Al", "N", "Al", "N", "Ga", "N", "Al", "N", "Ga", "N", "Al", "N", "Al", "N", "Ga", "N", "Al", "N", "Ga", "N", "Al", "N", "Ga", "N", "Ga", "N", "Al", "N", "Al", "N", "Ga", "N"], "positions_A": [[-0.0, 1.791, 1.274], [-0.0, 1.791, 3.185], [1.551, 0.895, 3.822], [1.551, 0.895, 0.637], [-0.0, 1.791, 6.37], [-0.0, 1.791, 8.281], [1.551, 0.895, 8.918], [1.551, 0.895, 5.733], [-1.551, 4.477, 1.274], [-1.551, 4.477, 3.185], [-0.0, 3.582, 3.822], [-0.0, 3.582, 0.637], [-1.551, 4.477, 6.37], [-1.551, 4.477, 8.281], [-0.0, 3.582, 8.918], [-0.0, 3.582, 5.733], [3.102, 1.791, 1.274], [3.102, 1.791, 3.185], [4.653, 0.895, 3.822], [4.653, 0.895, 0.637], [3.102, 1.791, 6.37], [3.102, 1.791, 8.281], [4.653, 0.895, 8.918], [4.653, 0.895, 5.733], [1.551, 4.477, 1.274], [1.551, 4.477, 3.185], [3.102, 3.582, 3.822], [3.102, 3.582, 0.637], [1.551, 4.477, 6.37], [1.551, 4.477, 8.281], [3.102, 3.582, 8.918], [3.102, 3.582, 5.733]]}, "structure_after_relaxing": {"cell_A": [[6.204, 0.0, 0.0], [-3.102, 5.373, 0.0], [0.0, 0.0, 10.199]], "symbols": ["Al", "N", "Al", "N", "Ga", "N", "Al", "N", "Ga", "N", "Al", "N", "Al", "N", "Ga", "N", "Al", "N", "Ga", "N", "Al", "N", "Ga", "N", "Ga", "N", "Al", "N", "Al", "N", "Ga", "N"], "positions_A": [[0.009, 1.787, 1.278], [0.037, 1.81, 3.177], [1.554, 0.9, 3.82], [1.554, 0.93, 0.623], [0.01, 1.79, 6.368], [0.034, 1.77, 8.307], [1.557, 0.893, 8.92], [1.587, 0.879, 5.705], [-1.553, 4.483, 1.301], [-1.553, 4.477, 3.256], [-0.002, 3.576, 3.831], [-0.002, 3.547, 0.659], [-1.551, 4.482, 6.342], [-1.552, 4.522, 8.24], [-0.004, 3.59, 8.915], [-0.002, 3.615, 5.72], [3.093, 1.789, 1.28], [3.064, 1.814, 3.172], [4.651, 0.905, 3.825], [4.651, 0.932, 0.688], [3.094, 1.792, 6.359], [3.064, 1.77, 8.247], [4.644, 0.895, 8.926], [4.62, 0.882, 5.769], [1.553, 4.473, 1.301], [1.554, 4.436, 3.245], [3.105, 3.573, 3.841], [3.105, 3.544, 0.649], [1.552, 4.471, 6.342], [1.55, 4.479, 8.228], [3.104, 3.581, 8.904], [3.105, 3.577, 5.741]]}}, "superlattice_before_relaxing": {"cell_A": [[6.204, 0.0, 0.0], [-3.102, 5.373, 0.0], [0.0, 0.0, 30.382]], "symbols": ["Al", "N", "Al", "N", "Al", "N", "Al", "N", "Al", "N", "Al", "N", "Al", "N", "Ga", "N", "Ga", "N", "Al", "N", "Al", "N", "Al", "N", "Ga", "N", "Al", "N", "Al", "N", "Al", "N", "Al", "N", "Al", "N", "Al", "N", "Al", "N", "Ga", "N", "Al", "N", "Ga", "N", "Al", "N", "Al", "N", "Al", "N", "Ga", "N", "Al", "N", "Ga", "N", "Al", "N", "Al", "N", "Ga", "N", "Al", "N", "Ga", "N", "Al", "N", "Ga", "N", "Ga", "N", "Al", "N", "Al", "N", "Ga", "N", "Al", "N", "Al", "N", "Ga", "N", "Al", "N", "Al", "N", "Ga", "N", "Ga", "N", "Al", "N"], "positions_A": [[0.002, 1.785, 1.258], [-0.001, 1.787, 3.159], [1.547, 0.893, 3.771], [1.517, 0.876, 0.622], [0.001, 1.789, 6.264], [0.003, 1.753, 8.15], [1.548, 0.894, 8.776], [1.551, 0.895, 5.663], [-1.556, 4.482, 1.258], [-1.555, 4.479, 3.159], [-0.006, 3.578, 3.767], [-0.032, 3.563, 0.682], [-1.552, 4.479, 6.264], [-1.583, 4.499, 8.15], [-0.003, 3.58, 8.783], [-0.003, 3.58, 5.667], [3.103, 1.792, 1.252], [3.103, 1.791, 3.209], [4.657, 0.9, 3.784], [4.688, 0.916, 0.598], [3.1, 1.79, 6.272], [3.098, 1.789, 8.176], [4.654, 0.897, 8.762], [4.652, 0.899, 5.674], [1.559, 4.482, 1.266], [1.554, 4.479, 3.22], [3.108, 3.583, 3.784], [3.137, 3.602, 0.598], [1.551, 4.477, 6.26], [1.581, 4.495, 8.153], [3.104, 3.582, 8.762], [3.104, 3.58, 5.674], [0.002, 1.785, 11.313], [-0.001, 1.787, 13.215], [1.547, 0.893, 13.826], [1.517, 0.876, 10.678], [-1.556, 4.482, 11.313], [-1.555, 4.479, 13.215], [-0.006, 3.578, 13.823], [-0.032, 3.563, 10.737], [3.103, 1.792, 11.307], [3.103, 1.791, 13.265], [4.657, 0.9, 13.84], [4.688, 0.916, 10.654], [1.559, 4.482, 11.321], [1.554, 4.479, 13.276], [3.108, 3.583, 13.84], [3.137, 3.602, 10.654], [0.009, 1.787, 16.361], [0.037, 1.81, 18.261], [1.554, 0.9, 18.904], [1.554, 0.93, 15.707], [0.01, 1.79, 21.452], [0.034, 1.77, 23.391], [1.557, 0.893, 24.004], [1.587, 0.879, 20.789], [-1.553, 4.483, 16.384], [-1.553, 4.477, 18.34], [-0.002, 3.576, 18.915], [-0.002, 3.547, 15.743], [-1.551, 4.482, 21.425], [-1.552, 4.522, 23.324], [-0.004, 3.59, 23.999], [-0.002, 3.615, 20.804], [3.093, 1.789, 16.364], [3.064, 1.814, 18.256], [4.651, 0.905, 18.909], [4.651, 0.932, 15.772], [3.094, 1.792, 21.442], [3.064, 1.77, 23.331], [4.644, 0.895, 24.009], [4.62, 0.882, 20.853], [1.553, 4.473, 16.385], [1.554, 4.436, 18.328], [3.105, 3.573, 18.925], [3.105, 3.544, 15.733], [1.552, 4.471, 21.426], [1.55, 4.479, 23.312], [3.104, 3.581, 23.987], [3.105, 3.577, 20.825], [0.009, 1.787, 26.56], [0.037, 1.81, 28.459], [1.554, 0.9, 29.102], [1.554, 0.93, 25.905], [-1.553, 4.483, 26.583], [-1.553, 4.477, 28.538], [-0.002, 3.576, 29.113], [-0.002, 3.547, 25.942], [3.093, 1.789, 26.562], [3.064, 1.814, 28.455], [4.651, 0.905, 29.107], [4.651, 0.932, 25.97], [1.553, 4.473, 26.584], [1.554, 4.436, 28.527], [3.105, 3.573, 29.123], [3.105, 3.544, 25.932]]}, "superlattice_after_relaxing": {"cell_A": [[6.204, 0.0, 0.0], [-3.102, 5.373, 0.0], [0.0, 0.0, 30.382]], "symbols": ["Al", "N", "Al", "N", "Al", "N", "Al", "N", "Al", "N", "Al", "N", "Al", "N", "Ga", "N", "Ga", "N", "Al", "N", "Al", "N", "Al", "N", "Ga", "N", "Al", "N", "Al", "N", "Al", "N", "Al", "N", "Al", "N", "Al", "N", "Al", "N", "Ga", "N", "Al", "N", "Ga", "N", "Al", "N", "Al", "N", "Al", "N", "Ga", "N", "Al", "N", "Ga", "N", "Al", "N", "Al", "N", "Ga", "N", "Al", "N", "Ga", "N", "Al", "N", "Ga", "N", "Ga", "N", "Al", "N", "Al", "N", "Ga", "N", "Al", "N", "Al", "N", "Ga", "N", "Al", "N", "Al", "N", "Ga", "N", "Ga", "N", "Al", "N"], "positions_A": [[0.007, 1.793, 1.268], [0.003, 1.791, 3.166], [1.547, 0.891, 3.781], [1.515, 0.877, 0.623], [0.003, 1.789, 6.272], [0.005, 1.753, 8.155], [1.55, 0.895, 8.783], [1.552, 0.894, 5.67], [-1.55, 4.476, 1.251], [-1.55, 4.477, 3.156], [-0.005, 3.579, 3.782], [-0.036, 3.555, 0.627], [-1.551, 4.48, 6.274], [-1.581, 4.499, 8.156], [-0.001, 3.581, 8.794], [-0.002, 3.581, 5.676], [3.094, 1.791, 1.275], [3.101, 1.791, 3.223], [4.659, 0.898, 3.788], [4.687, 0.916, 0.658], [3.102, 1.79, 6.277], [3.1, 1.79, 8.179], [4.656, 0.898, 8.769], [4.655, 0.898, 5.677], [1.549, 4.467, 1.267], [1.552, 4.475, 3.222], [3.11, 3.585, 3.791], [3.136, 3.596, 0.607], [1.553, 4.478, 6.27], [1.583, 4.495, 8.159], [3.106, 3.583, 8.772], [3.106, 3.581, 5.678], [0.003, 1.784, 11.321], [-0.0, 1.785, 13.217], [1.547, 0.896, 13.841], [1.519, 0.877, 10.681], [-1.554, 4.485, 11.323], [-1.553, 4.483, 13.221], [-0.006, 3.576, 13.823], [-0.031, 3.564, 10.746], [3.105, 1.79, 11.317], [3.105, 1.789, 13.271], [4.66, 0.904, 13.857], [4.69, 0.917, 10.657], [1.561, 4.485, 11.33], [1.555, 4.484, 13.285], [3.11, 3.583, 13.841], [3.139, 3.603, 10.661], [0.004, 1.792, 16.367], [0.034, 1.813, 18.264], [1.554, 0.901, 18.892], [1.549, 0.932, 15.735], [0.008, 1.79, 21.443], [0.032, 1.77, 23.386], [1.556, 0.894, 23.993], [1.586, 0.88, 20.781], [-1.55, 4.477, 16.38], [-1.552, 4.475, 18.338], [-0.002, 3.578, 18.912], [-0.005, 3.541, 15.71], [-1.553, 4.483, 21.415], [-1.554, 4.523, 23.317], [-0.006, 3.59, 23.987], [-0.002, 3.617, 20.802], [3.099, 1.792, 16.359], [3.067, 1.815, 18.253], [4.649, 0.903, 18.903], [4.656, 0.936, 15.752], [3.092, 1.793, 21.432], [3.062, 1.771, 23.324], [4.642, 0.896, 24.001], [4.618, 0.882, 20.85], [1.551, 4.472, 16.367], [1.552, 4.436, 18.318], [3.103, 3.574, 18.916], [3.108, 3.545, 15.719], [1.551, 4.472, 21.42], [1.549, 4.48, 23.307], [3.103, 3.581, 23.979], [3.103, 3.578, 20.819], [0.009, 1.787, 26.547], [0.04, 1.81, 28.446], [1.546, 0.898, 29.104], [1.554, 0.931, 25.897], [-1.552, 4.486, 26.571], [-1.551, 4.479, 28.531], [-0.006, 3.571, 29.109], [-0.004, 3.547, 25.933], [3.091, 1.787, 26.56], [3.061, 1.808, 28.458], [4.656, 0.904, 29.096], [4.649, 0.932, 25.967], [1.549, 4.473, 26.575], [1.548, 4.435, 28.525], [3.105, 3.575, 29.103], [3.104, 3.543, 25.931]]}, "run_times": ["r²SCAN+rVV10 relaxation of a strained layer in VASP, 2 runs (32 atoms): 638 to 714 s each on 16 vCPUs (AMD EPYC).", "r²SCAN and HSE06 levels of a strained layer in VASP, 2 runs (32 atoms): 1,143 to 1,577 s each on 16 vCPUs (AMD EPYC, Intel Xeon).", "r²SCAN levels of a strained layer, without and with spin–orbit coupling, in VASP, 2 runs (32 atoms): 364 to 665 s each on 16 vCPUs (AMD EPYC, Intel Xeon).", "r²SCAN relaxation of the superlattice in VASP, 2 runs (96 atoms): 991 to 1,299 s each on 60 vCPUs (AMD EPYC, Intel Xeon)."]}